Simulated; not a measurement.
{"formula": "FeBr2", "space_group": "P-3m1", "property": "a calculation that gave no result", "of": "the electronic and static permittivities, Born charges and optical vibrations at Γ", "method": {"name": "the dielectric response, starting from the crystal as relaxed in r²SCANh", "program": "our DFT code", "in_general": "Perturbation theory gives the electronic permittivity and, except in most magnets, the Born charges. Where it can't take the ground state's functional, another stands in. Harmonic vibrations give the ions' part. Against measurements, r²SCAN's electronic permittivity was typically 5% off (HSE06's 2%), at worst 31% high or 66% low, and the top frequency 3%. Across 120 crystals, r²SCAN's static permittivity was typically 4% off below 20, and 21% above. Our DFT code gives the electrons' response and force constants. A repeat uses VASP. Our own scripts take slopes where runs give only forces or Berry phases, impose symmetry and sum rules, find the modes, and apply Gonze and Lee's formulas."}, "notes": ["Its times may leave out other runs that it had begun."], "structure": {"cell": {"a": 3.774, "c": 6.488}, "sites": [["Fe", "1a", 0, 0, 0], ["Br", "2d", "1/3", "2/3", 0.228]], "relaxed_in": "r²SCANh", "starting_structure": "a measured one from the Crystallography Open Database"}, "notes_on_the_results": {"notes": ["The electrons, or their response, did not reach self-consistency."]}, "run_times": {"this_calculation": ["Our DFT code, r²SCAN+rVV10 single point (12 atoms, 30 k-points, spin-polarised): 64 s on 4 vCPUs (Intel Xeon).", "Our DFT code, r²SCAN+rVV10 single point (12 atoms, 144 k-points, spin-polarised): 13 s on 16 vCPUs (AMD EPYC).", "Our DFT code, r²SCAN+rVV10 relaxation, 2 runs (12 atoms, spin-polarised): 33 s (120 k-points, 2 steps) and 1.9 min (72 k-points, 12 steps) on 16 vCPUs (AMD EPYC).", "Our DFT code, r²SCAN+rVV10 single point with band energies, 2 runs (12 atoms, 120 k-points, spin-polarised): 22 s (bands at 5 k-points) and 34 s (bands at 122 k-points) on 16 vCPUs (AMD EPYC).", "Our DFT code, r²SCAN+rVV10 finite-difference Γ-point phonons with their ground state, with its SCF unconverged, 2 runs (12 atoms, 120 k-points, spin-polarised): 19 to 20 min each on 16 vCPUs.", "Together these used 12 vCPU-hours."]}}